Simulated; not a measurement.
{"material": "amorphous Si₀.₆Al₀.₄O₁.₈ on GaN", "family": "amorphous insulators on GaN and silicon carbide", "design": {"channel": "GaN", "host": "Si", "guest": "Al", "share": 0.4, "nitrogen": 0}, "what": "one cell of amorphous Si₀.₆Al₀.₄O₁.₈", "formula": "Al16O72Si24", "method": "Quenched from the melt with the learned potential PET-MAD, which also gave the vibrations, and relaxed with its cell in r²SCAN (our DFT code). The gap with vibrations is from one snapshot, so its difference from the gap at rest is noisy. A gap is at Γ. It passes over one filled level for every 20 anions, and up to as many empty ones that are spread over fewer than ten atoms. The optical permittivity is from r²SCAN in VASP.", "check_against_measurements": {"summary": "Barriers for holes were compared with 18 photoemission values from three groups, mostly of simple oxides on GaN. A change of insulator within one group's values was 0.63 eV off, against 1.03 eV for predicting no change, but among the metal oxides alone it was hardly better than predicting no change. Barriers for electrons failed the same check (1.6 eV off, no better than no change), and oxynitrides, the interface's own dipole and the other properties are unchecked.", "properties": {"barrier for holes": {"bar": "missed, with an error in a change of 0.63 eV, where 0.5 was allowed and predicting no change gives 1.03", "least_change_taken_as_resolved": "0.65 eV"}}, "failed": {"barrier for electrons": "an error in a change of 1.63 eV, against a bar of 0.50 and 1.60 for predicting no change"}}, "caveats": ["The hybrid's gaps of these glasses can miss those of real films by about 2 eV either way. Silica's is 9.9 eV against a measured 8.9 (Afanas'ev and Stesmans, 2000), and MgO's barriers on GaN are 2.3 eV for holes and 0.1 for electrons, against a measured 1.2 and 2.8 (Supardan and colleagues, 2019)."], "caution": "Some of these results are doubtful; see the notes after them.", "quench_ps": 13.8, "partly_crystallised": false, "density_g_cm3": 2.305, "optical_permittivity_zz": 2.22, "gap_ev": {"r2scan": 4.303, "hse06": 5.413, "dielectric_dependent_pbe0": 8.225, "dielectric_dependent_pbe0_with_vibrations": 8.105}, "cations": {"Al": {"anions_around": 4.062, "median_bond_angstrom": 1.756}, "Si": {"anions_around": 4.0, "median_bond_angstrom": 1.62}}, "largest_force_left_ev_angstrom": 0.025, "structure_from_learned_potential": {"lattice_angstrom": [[11.758, 0.0, 0.0], [0.0, 11.758, 0.0], [0.0, 0.0, 11.758]], "sites_fractional": [["O", 0.7604, 0.2823, 0.3193], ["Al", 0.2927, 0.5798, 0.9938], ["Al", 0.6971, 0.7495, 0.0167], ["Al", 0.066, 0.4855, 0.0468], ["Si", 0.5558, 0.9227, 0.011], ["O", 0.2011, 0.1623, 0.132], ["O", 0.3192, 0.1589, 0.3468], ["O", 0.5846, 0.0439, 0.9655], ["Si", 0.8278, 0.8047, 0.6665], ["O", 0.2144, 0.5858, 0.3357], ["O", 0.2732, 0.8604, 0.6325], ["Si", 0.1526, 0.3599, 0.6772], ["Al", 0.519, 0.5849, 0.1406], ["O", 0.2047, 0.5291, 0.0977], ["O", 0.3988, 0.0618, 0.1428], ["O", 0.3162, 0.8759, 0.2389], ["O", 0.5315, 0.8441, 0.3027], ["O", 0.4328, 0.6329, 0.9952], ["O", 0.839, 0.4833, 0.3436], ["Al", 0.6639, 0.1619, 0.0077], ["Si", 0.4041, 0.856, 0.3457], ["Si", 0.5914, 0.6853, 0.6752], ["Al", 0.9807, 0.7514, 0.4527], ["Al", 0.6469, 0.8092, 0.2296], ["O", 0.8297, 0.9393, 0.6254], ["O", 0.197, 0.0086, 0.4739], ["Si", 0.932, 0.2313, 0.59], ["O", 0.2162, 0.9343, 0.051], ["O", 0.4039, 0.2984, 0.1427], ["Al", 0.7227, 0.1664, 0.2452], ["O", 0.0551, 0.9269, 0.6255], ["Si", 0.3956, 0.846, 0.6964], ["O", 0.7373, 0.21, 0.8824], ["O", 0.7021, 0.7664, 0.6974], ["O", 0.7944, 0.1194, 0.107], ["O", 0.7507, 0.6243, 0.9544], ["Si", 0.8704, 0.6428, 0.0166], ["O", 0.9533, 0.1101, 0.5217], ["Si", 0.9275, 0.0818, 0.1317], ["O", 0.2199, 0.5715, 0.8735], ["Si", 0.3356, 0.9447, 0.1224], ["O", 0.0706, 0.8988, 0.8817], ["Si", 0.8354, 0.9443, 0.3206], ["Si", 0.5293, 0.3206, 0.0972], ["O", 0.8587, 0.7915, 0.0076], ["O", 0.3614, 0.1322, 0.5681], ["O", 0.8486, 0.1886, 0.6922], ["O", 0.5325, 0.1948, 0.749], ["Si", 0.7886, 0.3737, 0.415], ["Si", 0.1111, 0.2594, 0.1525], ["O", 0.9083, 0.8098, 0.7828], ["O", 0.1292, 0.7081, 0.7262], ["O", 0.4035, 0.9633, 0.4311], ["O", 0.1882, 0.3141, 0.8022], ["O", 0.6148, 0.2157, 0.1491], ["Si", 0.8543, 0.1562, 0.8269], ["O", 0.251, 0.3651, 0.5849], ["O", 0.3973, 0.5223, 0.443], ["O", 0.6744, 0.3942, 0.7279], ["O", 0.3773, 0.7809, 0.8223], ["O", 0.0506, 0.2747, 0.6375], ["O", 0.6809, 0.4017, 0.4943], ["O", 0.8476, 0.0216, 0.8585], ["O", 0.9878, 0.1983, 0.1707], ["O", 0.6253, 0.6882, 0.1405], ["O", 0.8491, 0.6188, 0.152], ["O", 0.3603, 0.7424, 0.4076], ["Al", 0.1653, 0.4885, 0.2456], ["Si", 0.1765, 0.8915, 0.5403], ["Si", 0.3216, 0.0745, 0.4518], ["O", 0.3084, 0.5779, 0.6655], ["O", 0.1025, 0.4889, 0.6995], ["O", 0.9824, 0.5803, 0.9729], ["O", 0.8991, 0.7327, 0.5756], ["O", 0.9289, 0.9854, 0.2285], ["O", 0.5471, 0.6345, 0.7979], ["Al", 0.0561, 0.8257, 0.7497], ["Si", 0.478, 0.7124, 0.8846], ["Si", 0.9384, 0.9807, 0.5539], ["Si", 0.1251, 0.9961, 0.9712], ["O", 0.0188, 0.5006, 0.1964], ["O", 0.0927, 0.3354, 0.0291], ["O", 0.629, 0.5816, 0.5985], ["O", 0.9939, 0.011, 0.0299], ["O", 0.5816, 0.8038, 0.9265], ["O", 0.1646, 0.1067, 0.9084], ["O", 0.8844, 0.3231, 0.5018], ["O", 0.4904, 0.7692, 0.6306], ["O", 0.4304, 0.8786, 0.0433], ["O", 0.1591, 0.3423, 0.2486], ["Al", 0.4446, 0.108, 0.6827], ["Al", 0.359, 0.4668, 0.5744], ["Al", 0.1048, 0.2424, 0.896], ["Si", 0.3478, 0.613, 0.3573], ["O", 0.7761, 0.8251, 0.2958], ["O", 0.5658, 0.4497, 0.1186], ["O", 0.1214, 0.7895, 0.4724], ["O", 0.9607, 0.2183, 0.8828], ["O", 0.6614, 0.887, 0.0964], ["O", 0.9636, 0.6658, 0.3391], ["Al", 0.9136, 0.9024, 0.9142], ["Al", 0.3333, 0.1807, 0.2018], ["O", 0.5657, 0.2879, 0.9646], ["O", 0.4437, 0.9688, 0.726], ["Al", 0.6181, 0.2894, 0.8146], ["Si", 0.1928, 0.5875, 0.7362], ["Si", 0.6161, 0.4414, 0.6115], ["Si", 0.9122, 0.5669, 0.2635], ["O", 0.7445, 0.0457, 0.3308], ["O", 0.4858, 0.408, 0.6194], ["O", 0.9246, 0.9097, 0.4312], ["O", 0.4103, 0.6084, 0.2322]]}, "structure_after_r2scan": {"lattice_angstrom": [[11.891, -0.114, -0.027], [-0.114, 11.715, 0.307], [-0.027, 0.307, 11.684]], "sites_fractional": [["O", 0.7466, 0.291, 0.3168], ["Al", 0.2935, 0.5702, 0.9997], ["Al", 0.6962, 0.7444, 0.027], ["Al", 0.0605, 0.4876, 0.0541], ["Si", 0.5561, 0.916, 0.013], ["O", 0.196, 0.1689, 0.1277], ["O", 0.3302, 0.1564, 0.3308], ["O", 0.5857, 0.04, 0.9662], ["Si", 0.8318, 0.8044, 0.6645], ["O", 0.2158, 0.5705, 0.3442], ["O", 0.2796, 0.8642, 0.6308], ["Si", 0.1482, 0.3698, 0.6811], ["Al", 0.5182, 0.5751, 0.1448], ["O", 0.201, 0.522, 0.1037], ["O", 0.3909, 0.0621, 0.1234], ["O", 0.3085, 0.8741, 0.2341], ["O", 0.5223, 0.8483, 0.2918], ["O", 0.4341, 0.6238, 0.9969], ["O", 0.8343, 0.4907, 0.3462], ["Al", 0.6636, 0.1592, 0.0059], ["Si", 0.3978, 0.8509, 0.3396], ["Si", 0.5932, 0.6888, 0.6733], ["Al", 0.9874, 0.7579, 0.4542], ["Al", 0.6412, 0.8018, 0.2386], ["O", 0.8357, 0.941, 0.6214], ["O", 0.2034, 0.0228, 0.4779], ["Si", 0.9328, 0.2355, 0.5879], ["O", 0.2142, 0.9307, 0.0419], ["O", 0.4045, 0.2982, 0.1234], ["Al", 0.726, 0.1725, 0.2429], ["O", 0.0598, 0.9291, 0.6244], ["Si", 0.401, 0.8472, 0.6938], ["O", 0.7372, 0.2093, 0.8795], ["O", 0.706, 0.7666, 0.6941], ["O", 0.7935, 0.122, 0.1041], ["O", 0.7477, 0.6222, 0.9651], ["Si", 0.8696, 0.6458, 0.0187], ["O", 0.9618, 0.1171, 0.5236], ["Si", 0.9217, 0.072, 0.1284], ["O", 0.2216, 0.5679, 0.8781], ["Si", 0.3326, 0.9411, 0.1128], ["O", 0.0661, 0.9027, 0.8788], ["Si", 0.8293, 0.9409, 0.325], ["Si", 0.5326, 0.3185, 0.0876], ["O", 0.856, 0.7924, 0.005], ["O", 0.3884, 0.1328, 0.5495], ["O", 0.85, 0.1897, 0.6908], ["O", 0.5471, 0.193, 0.7393], ["Si", 0.7791, 0.3772, 0.4136], ["Si", 0.1019, 0.2542, 0.1606], ["O", 0.91, 0.8077, 0.7825], ["O", 0.1373, 0.7149, 0.7323], ["O", 0.3954, 0.9535, 0.4261], ["O", 0.1744, 0.3285, 0.812], ["O", 0.6142, 0.2119, 0.145], ["Si", 0.8518, 0.1567, 0.8271], ["O", 0.2537, 0.3672, 0.5986], ["O", 0.4024, 0.5153, 0.4507], ["O", 0.6848, 0.4009, 0.7247], ["O", 0.3828, 0.777, 0.8211], ["O", 0.0461, 0.2895, 0.6347], ["O", 0.6741, 0.4075, 0.4924], ["O", 0.843, 0.0203, 0.8569], ["O", 0.9858, 0.1795, 0.182], ["O", 0.6237, 0.6796, 0.1536], ["O", 0.8535, 0.6298, 0.1571], ["O", 0.3613, 0.731, 0.4014], ["Al", 0.1602, 0.4799, 0.2536], ["Si", 0.1811, 0.8999, 0.5416], ["Si", 0.3313, 0.0745, 0.4426], ["O", 0.3131, 0.5822, 0.671], ["O", 0.1051, 0.5013, 0.6923], ["O", 0.9792, 0.584, 0.9765], ["O", 0.9044, 0.7357, 0.5768], ["O", 0.9116, 0.9626, 0.2163], ["O", 0.551, 0.6343, 0.7989], ["Al", 0.0567, 0.8252, 0.7522], ["Si", 0.4816, 0.707, 0.885], ["Si", 0.945, 0.9849, 0.5509], ["Si", 0.1204, 0.9971, 0.9676], ["O", 0.0169, 0.5054, 0.205], ["O", 0.0761, 0.3366, 0.0381], ["O", 0.6266, 0.5895, 0.5936], ["O", 0.9926, 0.0097, 0.0282], ["O", 0.5815, 0.7987, 0.9319], ["O", 0.1584, 0.113, 0.906], ["O", 0.8757, 0.322, 0.4967], ["O", 0.4941, 0.7743, 0.6278], ["O", 0.4297, 0.8733, 0.0441], ["O", 0.1433, 0.3335, 0.2593], ["Al", 0.4623, 0.1076, 0.6711], ["Al", 0.3628, 0.4687, 0.5882], ["Al", 0.0959, 0.247, 0.9055], ["Si", 0.3483, 0.601, 0.3589], ["O", 0.7601, 0.8234, 0.3202], ["O", 0.5705, 0.4455, 0.1157], ["O", 0.1263, 0.8012, 0.4712], ["O", 0.9551, 0.217, 0.888], ["O", 0.6615, 0.8795, 0.1002], ["O", 0.9688, 0.6706, 0.345], ["Al", 0.912, 0.902, 0.9094], ["Al", 0.3329, 0.1784, 0.184], ["O", 0.5694, 0.2892, 0.9563], ["O", 0.4513, 0.969, 0.7231], ["Al", 0.6232, 0.2912, 0.8084], ["Si", 0.1975, 0.5926, 0.7391], ["Si", 0.6175, 0.4482, 0.6114], ["Si", 0.9152, 0.5746, 0.2699], ["O", 0.754, 0.0521, 0.3332], ["O", 0.4895, 0.4129, 0.6362], ["O", 0.93, 0.9169, 0.429], ["O", 0.4067, 0.5927, 0.2318]]}, "notes_on_the_results": {"known_limit": "Against 12 measured cases on GaN and SiC, ten of this method's conduction edges were within about 0.8 eV, as often high as low. MgO's was about 3 eV too low, and that of an oxide of Al and Ti 1.5 eV too high. So a change in the barrier for electrons between insulators was no better than predicting none. "}, "run_times": ["r²SCAN and HSE06 on the channel's crystal in our DFT code (4 atoms): 11 s on 16 vCPUs (Intel Xeon).", "melt, quench and vibrations of the glass with PET-MAD, 6 runs (112 atoms): 2,626 to 3,510 s each on 4 vCPUs (AMD EPYC).", "r²SCAN relaxation of the glass in our DFT code, 6 runs (112 atoms): 91 to 248 s each on 16 vCPUs (AMD EPYC, Intel Xeon).", "levels of the glass in our DFT code, once with HSE06 and twice with dielectric-dependent PBE0, 6 runs (112 atoms): 170 to 353 s each on 16 vCPUs (AMD EPYC, Intel Xeon).", "melt and quench of the insulator on the channel with PET-MAD, 10 runs (303 atoms): 1,277 to 1,824 s each on 16 vCPUs (AMD EPYC).", "r²SCAN relaxation of the stack in our DFT code, 10 runs (393 atoms): 343 to 1,706 s each on 16 vCPUs (AMD EPYC, Intel Xeon)."]}